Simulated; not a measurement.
{"formula": "KLiMgS2", "space_group": "C2/m", "property": "Bader charges", "method": {"name": "r²SCAN, with Bader's analysis of the density", "program": "our DFT code", "known_error": "In our tests on over 100 crystals, our DFT code's and VASP's mean charges of an element differed by 0.01 e in the median, and by about 0.3 e at most, in perchlorates, where our DFT code's match a calculation with all the electrons."}, "notes": ["A Bader charge is not an oxidation state: in a salt it's usually smaller, and in an alloy it also counts how the atoms share the space.", "Our own script averages the atoms' charges, and gives any maximum of the density on a bond between two like atoms of a non-metal or metalloid to those atoms.", "The remaining notes are on the crystal's structure and ground state.", "The gap in r²SCAN is typically 20 to 30% too narrow, by our tests."], "values": {"mean_charges_e": {"K": 0.83, "Li": 0.87, "Mg": 1.67, "S": -1.68}, "mean_basin_volumes_Å3": {"K": 22.9, "Li": 3.4, "Mg": 6.3, "S": 41.2}}, "structure": {"cell": {"a": 13.087, "b": 4.123, "c": 8.89, "beta": 99.12}, "sites": [["K", "4i", 0.1626, 0, 0.1583], ["Li", "4i", 0.1853, 0, 0.5553], ["Mg", "4i", 0.4441, 0, 0.3254], ["S", "4i", 0.1234, 0, 0.802], ["S", "4i", 0.3722, 0, 0.5722]], "relaxed_in": "r²SCAN", "starting_structure": "a calculated one from the Alexandria database"}, "ground_state": {"method": "r²SCAN", "program": "our DFT code", "energy_above_hull_meV_per_atom": 5, "magnetic_order": "none"}, "notes_on_the_results": {"notes": ["The basins leave out 3% of the cell, where the density is under 0.001 electrons per bohr³.", "The remaining notes are on the crystal's structure and ground state.", "The crystal lies 5 meV per atom above another structure of this formula, one from Alexandria in space group I-4m2."]}, "run_times": {"this_property": ["Our DFT code, r²SCAN single point with Bader charges (10 atoms, 200 k-points): 26 s on 4 vCPUs (Intel Xeon)."]}}